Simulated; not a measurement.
{"formula": "Ca3PdAl3Ge2", "space_group": "P-62m", "property": "electric field gradients and quadrupole couplings", "method": {"name": "r²SCAN", "program": "dft", "known_error": "In our tests on 74 crystals, 83 quadrupole couplings of various elements lay typically 10% from the measured ones, and within 25% four times in five, though small ones can be far off."}, "notes": ["The gradients are for atoms at rest. Vzz is the tensor's principal value of largest size. A coupling is the size of eQVzz/h, for the isotope's tabulated quadrupole moment Q (Stone, IAEA, INDC(NDS)-0833, 2021)."], "caution": "Some of these results are doubtful; see the notes after them.", "structure": {"cell": {"a": 6.943, "c": 4.394}, "sites": [["Ca", "3f", 0.4245, 0, 0], ["Pd", "1a", 0, 0, 0], ["Al", "3g", 0.7683, 0, 0.5], ["Ge", "2d", "1/3", "2/3", 0.5]], "relaxed_in": "r²SCAN", "starting_structure": "a calculated one from the Open Quantum Materials Database"}, "values": {"sites": {"Ca": {"Vzz_1e21_V_per_m2": -0.5, "asymmetry": 0.33, "isotope": "43Ca", "quadrupole_coupling_size_MHz": 0.49, "highest_NQR_line_MHz": 0.104}, "Pd": {"Vzz_1e21_V_per_m2": null}, "Al": {"Vzz_1e21_V_per_m2": -1.89, "asymmetry": 0.35, "Vzz_axis": "along c", "isotope": "27Al", "quadrupole_coupling_size_MHz": 6.71, "highest_NQR_line_MHz": 1.97}, "Ge": {"Vzz_1e21_V_per_m2": -14.1, "asymmetry": 0.0, "isotope": "73Ge", "quadrupole_coupling_size_MHz": 66.6, "highest_NQR_line_MHz": 11.1}}}, "ground_state": {"method": "r²SCAN", "program": "dft", "energy_above_hull_meV_per_atom": 1, "magnetic_order": "none"}, "notes_on_the_results": {"notes": ["In 10²¹ V/m², Vzz comes out as +0.36 (asymmetry 0.00) at Pd. That isn't given as a value, since it changes much with the k-points.", "By Löwdin's projections, Al's p orbital along the axis of Vzz holds 0.92 electrons, and the two across it 0.67 each on average. These counts move charge from anions to cations, so they compare only between sites with like neighbours, and to about 0.03 electron. In our tests such counts followed large changes of a gradient, but not always those of about 10%.", "At Ca and Ge, a coarser mesh of k-points may change the gradient by up to a quarter, or by 0.04 × 10²¹ V/m² where it is small."]}, "run_times": {"this_property": ["r²SCAN single point with electric field gradients (9 atoms, 2,736 k-points): 16 s on 16 vCPUs (AMD EPYC).", "r²SCAN single point with electric field gradients (9 atoms, 1,215 k-points): 33 s on 4 vCPUs (AMD EPYC).", "r²SCAN single point (9 atoms, 539 k-points): 23 s on 4 vCPUs (AMD EPYC).", "Together these used 8.0 vCPU-minutes."]}}